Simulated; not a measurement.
{"material": "amorphous Ca₀.₇Ti₀.₃O₀.₇₉N₀.₃₄ on GaN", "family": "amorphous insulators on GaN and silicon carbide", "design": {"channel": "GaN", "host": "Ca", "guest": "Ti", "share": 0.3, "nitrogen": 0.3}, "what": "one periodic stack of amorphous Ca₀.₇Ti₀.₃O₀.₇₉N₀.₃₄ and GaN(0001), with two interfaces", "formula": "Ca40Ga120Ti17H18N142O50", "method": "Quenched from the melt with the learned potential PET-MAD, and partly relaxed in r²SCAN with the channel's inner planes held. The barriers use this stack's line-up, HSE06 edges for the channel, and dielectric-dependent PBE0 edges for the vibrating glass. The channel is two mirrored halves, whose backs are capped with hydrogen and face each other across a gap.", "check_against_measurements": {"summary": "Barriers for holes were compared with 18 photoemission values from three groups, mostly of simple oxides on GaN. A change of insulator within one group's values was 0.63 eV off, against 1.03 eV for predicting no change, but among the metal oxides alone it was hardly better than predicting no change. Barriers for electrons failed the same check (1.6 eV off, no better than no change), and oxynitrides, the interface's own dipole and the other properties are unchecked.", "properties": {"barrier for holes": {"bar": "missed, with an error in a change of 0.63 eV, where 0.5 was allowed and predicting no change gives 1.03", "least_change_taken_as_resolved": "0.65 eV"}}, "failed": {"barrier for electrons": "an error in a change of 1.63 eV, against a bar of 0.50 and 1.60 for predicting no change"}}, "known_limit": "Against 12 measured cases on GaN and SiC, ten of this method's conduction edges were within about 0.8 eV, as often high as low. MgO's was about 3 eV too low, and that of an oxide of Al and Ti 1.5 eV too high. So a change in the barrier for electrons between insulators was no better than predicting none.", "caveats": ["By our own rule, a cell is partly crystallised if its cations' strongest Bragg peak is over half a perfect crystal's. Glassy ones have 0.15 to 0.4 of it, and some lie between.", "The hybrid's gaps of these glasses can miss those of real films by about 2 eV either way. Silica's is 9.9 eV against a measured 8.9 (Afanas'ev and Stesmans, 2000), and MgO's barriers on GaN are 2.3 eV for holes and 0.1 for electrons, against a measured 1.2 and 2.8 (Supardan and colleagues, 2019)."], "quench_ps": 13.8, "partly_crystallised": false, "strongest_bragg_peak_of_the_cations": 0.201, "barriers_ev": {"electrons": 1.241, "holes": -0.224}, "r2scan_gap_at_one_k_point_ev": 1.15, "largest_force_left_ev_angstrom": 0.063, "structure_from_learned_potential": {"lattice_angstrom": [[9.567, 5.524, 0.0], [-9.567, 5.524, 0.0], [0.0, 0.0, 50.528]], "sites_fractional": [["Ga", 0.9986, 0.4976, 0.5452], ["Ga", 0.1739, 0.827, 0.5565], ["Ga", 0.9874, 0.9938, 0.5578], ["Ga", 0.1731, 0.3493, 0.558], ["Ga", 0.3543, 0.674, 0.5567], ["Ga", 0.3147, 0.1607, 0.5581], ["Ga", 0.5075, 0.4987, 0.5583], ["Ga", 0.6416, 0.8306, 0.5539], ["Ga", 0.5015, 0.0072, 0.5435], ["Ga", 0.6524, 0.3156, 0.5599], ["Ga", 0.8418, 0.6692, 0.5568], ["Ga", 0.8366, 0.1689, 0.559], ["N", 0.174, 0.6627, 0.5425], ["N", 0.3296, 0.0021, 0.5427], ["N", 0.1536, 0.1679, 0.5441], ["N", 0.3456, 0.5047, 0.5429], ["N", 0.4907, 0.8375, 0.537], ["N", 0.4926, 0.325, 0.5447], ["N", 0.6718, 0.6703, 0.5443], ["N", 0.8216, 0.9955, 0.544], ["N", 0.6735, 0.1705, 0.5418], ["N", 0.8257, 0.4935, 0.5441], ["N", 0.0082, 0.8356, 0.5439], ["N", 0.9999, 0.3308, 0.5415], ["Ga", 0.1713, 0.6694, 0.5033], ["Ga", 0.3292, 0.0008, 0.5031], ["Ga", 0.1643, 0.167, 0.5053], ["Ga", 0.335, 0.5, 0.5046], ["Ga", 0.4995, 0.8314, 0.5003], ["Ga", 0.4983, 0.3322, 0.5055], ["Ga", 0.6666, 0.6663, 0.505], ["Ga", 0.8321, 0.9997, 0.505], ["Ga", 0.6724, 0.1717, 0.5031], ["Ga", 0.8287, 0.4992, 0.5038], ["Ga", 0.0007, 0.8344, 0.5049], ["Ga", 0.0007, 0.3295, 0.5031], ["N", 0.0, 0.5, 0.4912], ["N", 0.1667, 0.8333, 0.4912], ["N", 0.0, 0.0, 0.4912], ["N", 0.1667, 0.3333, 0.4912], ["N", 0.3333, 0.6667, 0.4912], ["N", 0.3333, 0.1667, 0.4912], ["N", 0.5, 0.5, 0.4912], ["N", 0.6667, 0.8333, 0.4912], ["N", 0.5, 0.0, 0.4912], ["N", 0.6667, 0.3333, 0.4912], ["N", 0.8333, 0.6667, 0.4912], ["N", 0.8333, 0.1667, 0.4912], ["Ga", 0.0, 0.5, 0.4525], ["Ga", 0.1667, 0.8333, 0.4525], ["Ga", 0.0, 0.0, 0.4525], ["Ga", 0.1667, 0.3333, 0.4525], ["Ga", 0.3333, 0.6667, 0.4525], ["Ga", 0.3333, 0.1667, 0.4525], ["Ga", 0.5, 0.5, 0.4525], ["Ga", 0.6667, 0.8333, 0.4525], ["Ga", 0.5, 0.0, 0.4525], ["Ga", 0.6667, 0.3333, 0.4525], ["Ga", 0.8333, 0.6667, 0.4525], ["Ga", 0.8333, 0.1667, 0.4525], ["N", 0.1667, 0.6667, 0.4398], ["N", 0.3333, 1.0, 0.4398], ["N", 0.1667, 0.1667, 0.4398], ["N", 0.3333, 0.5, 0.4398], ["N", 0.5, 0.8333, 0.4398], ["N", 0.5, 0.3333, 0.4398], ["N", 0.6667, 0.6667, 0.4398], ["N", 0.8333, 1.0, 0.4398], ["N", 0.6667, 0.1667, 0.4398], ["N", 0.8333, 0.5, 0.4398], ["N", 0.0, 0.8333, 0.4398], ["N", 1.0, 0.3333, 0.4398], ["Ga", 0.1667, 0.6667, 0.4011], ["Ga", 0.3333, 1.0, 0.4011], ["Ga", 0.1667, 0.1667, 0.4011], ["Ga", 0.3333, 0.5, 0.4011], ["Ga", 0.5, 0.8333, 0.4011], ["Ga", 0.5, 0.3333, 0.4011], ["Ga", 0.6667, 0.6667, 0.4011], ["Ga", 0.8333, 1.0, 0.4011], ["Ga", 0.6667, 0.1667, 0.4011], ["Ga", 0.8333, 0.5, 0.4011], ["Ga", 0.0, 0.8333, 0.4011], ["Ga", 1.0, 0.3333, 0.4011], ["N", 0.0, 0.5, 0.3884], ["N", 0.1667, 0.8333, 0.3884], ["N", 0.0, 0.0, 0.3884], ["N", 0.1667, 0.3333, 0.3884], ["N", 0.3333, 0.6667, 0.3884], ["N", 0.3333, 0.1667, 0.3884], ["N", 0.5, 0.5, 0.3884], ["N", 0.6667, 0.8333, 0.3884], ["N", 0.5, 0.0, 0.3884], ["N", 0.6667, 0.3333, 0.3884], ["N", 0.8333, 0.6667, 0.3884], ["N", 0.8333, 0.1667, 0.3884], ["Ga", 0.0, 0.5, 0.3497], ["Ga", 0.1667, 0.8333, 0.3497], ["Ga", 0.0, 0.0, 0.3497], ["Ga", 0.1667, 0.3333, 0.3497], ["Ga", 0.3333, 0.6667, 0.3497], ["Ga", 0.3333, 0.1667, 0.3497], ["Ga", 0.5, 0.5, 0.3497], ["Ga", 0.6667, 0.8333, 0.3497], ["Ga", 0.5, 0.0, 0.3497], ["Ga", 0.6667, 0.3333, 0.3497], ["Ga", 0.8333, 0.6667, 0.3497], ["Ga", 0.8333, 0.1667, 0.3497], ["N", 0.1667, 0.6667, 0.337], ["N", 0.3333, 1.0, 0.337], ["N", 0.1667, 0.1667, 0.337], ["N", 0.3333, 0.5, 0.337], ["N", 0.5, 0.8333, 0.337], ["N", 0.5, 0.3333, 0.337], ["N", 0.6667, 0.6667, 0.337], ["N", 0.8333, 1.0, 0.337], ["N", 0.6667, 0.1667, 0.337], ["N", 0.8333, 0.5, 0.337], ["N", 0.0, 0.8333, 0.337], ["N", 1.0, 0.3333, 0.337], ["H", 0.3333, 1.0, 0.3168], ["H", 0.1667, 0.1667, 0.3168], ["H", 0.3333, 0.5, 0.3168], ["H", 0.5, 0.8333, 0.3168], ["H", 0.6667, 0.6667, 0.3168], ["H", 0.6667, 0.1667, 0.3168], ["H", 0.8333, 0.5, 0.3168], ["H", 0.0, 0.8333, 0.3168], ["H", 1.0, 0.3333, 0.3168], ["Ga", 0.0082, 0.4907, 0.9987], ["Ga", 0.1658, 0.8338, 0.0073], ["Ga", 0.0149, 0.0078, 0.0], ["Ga", 0.1672, 0.3531, 0.0015], ["Ga", 0.3187, 0.6472, 0.9994], ["Ga", 0.3103, 0.1569, 0.9989], ["Ga", 0.5087, 0.4965, 0.9967], ["Ga", 0.6582, 0.8234, 0.0003], ["Ga", 0.4991, 0.9955, 0.9971], ["Ga", 0.6736, 0.3259, 0.0002], ["Ga", 0.846, 0.6726, 0.9969], ["Ga", 0.8272, 0.1559, 0.0008], ["N", 0.1641, 0.6663, 0.0134], ["N", 0.3343, 0.0019, 0.0116], ["N", 0.1649, 0.1819, 0.0144], ["N", 0.3467, 0.5006, 0.0134], ["N", 0.4882, 0.8243, 0.0118], ["N", 0.4959, 0.322, 0.0098], ["N", 0.6728, 0.6621, 0.0113], ["N", 0.834, 0.9888, 0.0117], ["N", 0.6608, 0.1534, 0.0139], ["N", 0.8421, 0.5033, 0.0113], ["N", 0.0027, 0.8379, 0.0143], ["N", 0.9899, 0.3235, 0.0143], ["Ga", 0.1664, 0.6649, 0.0525], ["Ga", 0.3367, 0.0028, 0.0516], ["Ga", 0.1667, 0.1688, 0.0522], ["Ga", 0.3363, 0.5002, 0.0516], ["Ga", 0.4983, 0.8327, 0.0507], ["Ga", 0.4995, 0.3325, 0.0499], ["Ga", 0.6674, 0.6653, 0.0503], ["Ga", 0.8335, 0.9984, 0.0509], ["Ga", 0.666, 0.1649, 0.0516], ["Ga", 0.8351, 0.5013, 0.0503], ["Ga", 0.9977, 0.8332, 0.0525], ["Ga", 0.9982, 0.3317, 0.0522], ["N", 0.0, 0.5, 0.0641], ["N", 0.1667, 0.8333, 0.0641], ["N", 0.0, 0.0, 0.0641], ["N", 0.1667, 0.3333, 0.0641], ["N", 0.3333, 0.6667, 0.0641], ["N", 0.3333, 0.1667, 0.0641], ["N", 0.5, 0.5, 0.0641], ["N", 0.6667, 0.8333, 0.0641], ["N", 0.5, 0.0, 0.0641], ["N", 0.6667, 0.3333, 0.0641], ["N", 0.8333, 0.6667, 0.0641], ["N", 0.8333, 0.1667, 0.0641], ["Ga", 0.0, 0.5, 0.1028], ["Ga", 0.1667, 0.8333, 0.1028], ["Ga", 0.0, 0.0, 0.1028], ["Ga", 0.1667, 0.3333, 0.1028], ["Ga", 0.3333, 0.6667, 0.1028], ["Ga", 0.3333, 0.1667, 0.1028], ["Ga", 0.5, 0.5, 0.1028], ["Ga", 0.6667, 0.8333, 0.1028], ["Ga", 0.5, 0.0, 0.1028], ["Ga", 0.6667, 0.3333, 0.1028], ["Ga", 0.8333, 0.6667, 0.1028], ["Ga", 0.8333, 0.1667, 0.1028], ["N", 0.1667, 0.6667, 0.1155], ["N", 0.3333, 1.0, 0.1155], ["N", 0.1667, 0.1667, 0.1155], ["N", 0.3333, 0.5, 0.1155], ["N", 0.5, 0.8333, 0.1155], ["N", 0.5, 0.3333, 0.1155], ["N", 0.6667, 0.6667, 0.1155], ["N", 0.8333, 1.0, 0.1155], ["N", 0.6667, 0.1667, 0.1155], ["N", 0.8333, 0.5, 0.1155], ["N", 0.0, 0.8333, 0.1155], ["N", 1.0, 0.3333, 0.1155], ["Ga", 0.1667, 0.6667, 0.1542], ["Ga", 0.3333, 1.0, 0.1542], ["Ga", 0.1667, 0.1667, 0.1542], ["Ga", 0.3333, 0.5, 0.1542], ["Ga", 0.5, 0.8333, 0.1542], ["Ga", 0.5, 0.3333, 0.1542], ["Ga", 0.6667, 0.6667, 0.1542], ["Ga", 0.8333, 1.0, 0.1542], ["Ga", 0.6667, 0.1667, 0.1542], ["Ga", 0.8333, 0.5, 0.1542], ["Ga", 0.0, 0.8333, 0.1542], ["Ga", 1.0, 0.3333, 0.1542], ["N", 0.0, 0.5, 0.1669], ["N", 0.1667, 0.8333, 0.1669], ["N", 0.0, 0.0, 0.1669], ["N", 0.1667, 0.3333, 0.1669], ["N", 0.3333, 0.6667, 0.1669], ["N", 0.3333, 0.1667, 0.1669], ["N", 0.5, 0.5, 0.1669], ["N", 0.6667, 0.8333, 0.1669], ["N", 0.5, 0.0, 0.1669], ["N", 0.6667, 0.3333, 0.1669], ["N", 0.8333, 0.6667, 0.1669], ["N", 0.8333, 0.1667, 0.1669], ["Ga", 0.0, 0.5, 0.2056], ["Ga", 0.1667, 0.8333, 0.2056], ["Ga", 0.0, 0.0, 0.2056], ["Ga", 0.1667, 0.3333, 0.2056], ["Ga", 0.3333, 0.6667, 0.2056], ["Ga", 0.3333, 0.1667, 0.2056], ["Ga", 0.5, 0.5, 0.2056], ["Ga", 0.6667, 0.8333, 0.2056], ["Ga", 0.5, 0.0, 0.2056], ["Ga", 0.6667, 0.3333, 0.2056], ["Ga", 0.8333, 0.6667, 0.2056], ["Ga", 0.8333, 0.1667, 0.2056], ["N", 0.1667, 0.6667, 0.2183], ["N", 0.3333, 1.0, 0.2183], ["N", 0.1667, 0.1667, 0.2183], ["N", 0.3333, 0.5, 0.2183], ["N", 0.5, 0.8333, 0.2183], ["N", 0.5, 0.3333, 0.2183], ["N", 0.6667, 0.6667, 0.2183], ["N", 0.8333, 1.0, 0.2183], ["N", 0.6667, 0.1667, 0.2183], ["N", 0.8333, 0.5, 0.2183], ["N", 0.0, 0.8333, 0.2183], ["N", 1.0, 0.3333, 0.2183], ["H", 0.3333, 1.0, 0.2385], ["H", 0.1667, 0.1667, 0.2385], ["H", 0.3333, 0.5, 0.2385], ["H", 0.5, 0.8333, 0.2385], ["H", 0.6667, 0.6667, 0.2385], ["H", 0.6667, 0.1667, 0.2385], ["H", 0.8333, 0.5, 0.2385], ["H", 0.0, 0.8333, 0.2385], ["H", 1.0, 0.3333, 0.2385], ["Ca", 0.1192, 0.6501, 0.936], ["Ca", 0.2603, 0.3034, 0.7691], ["N", 0.875, 0.0002, 0.8683], ["O", 0.5863, 0.4068, 0.6519], ["O", 0.6915, 0.1076, 0.8349], ["N", 0.5249, 0.4732, 0.7502], ["O", 0.909, 0.7149, 0.754], ["O", 0.1155, 0.595, 0.7036], ["Ti", 0.8564, 0.0944, 0.8397], ["O", 0.0167, 0.2517, 0.8314], ["Ca", 0.8129, 0.5272, 0.8761], ["Ca", 0.0572, 0.9413, 0.8827], ["O", 0.4604, 0.9358, 0.8662], ["Ca", 0.1276, 0.795, 0.834], ["Ti", 0.8613, 0.6327, 0.7881], ["O", 0.3957, 0.7571, 0.721], ["Ca", 0.4621, 0.8498, 0.7667], ["N", 0.1665, 0.4944, 0.9732], ["N", 0.6268, 0.2641, 0.596], ["O", 0.4088, 0.9141, 0.8099], ["O", 0.348, 0.0524, 0.646], ["Ca", 0.55, 0.7925, 0.687], ["O", 0.9097, 0.5012, 0.9158], ["O", 0.2029, 0.0216, 0.847], ["N", 0.2561, 0.3645, 0.72], ["O", 0.3524, 0.7951, 0.6662], ["N", 0.7015, 0.6376, 0.7991], ["Ca", 0.1585, 0.4085, 0.8606], ["O", 0.9398, 0.7374, 0.8616], ["O", 0.8293, 0.1281, 0.9652], ["N", 0.8993, 0.7244, 0.9607], ["Ca", 0.8829, 0.9079, 0.7741], ["N", 0.8572, 0.3946, 0.6386], ["O", 0.7731, 0.9126, 0.6978], ["Ti", 0.5755, 0.6365, 0.771], ["Ti", 0.2702, 0.7713, 0.7003], ["N", 0.5107, 0.7639, 0.5853], ["Ca", 0.4403, 0.5375, 0.8244], ["Ti", 0.0332, 0.8996, 0.9457], ["N", 0.5517, 0.0509, 0.6929], ["O", 0.5449, 0.5783, 0.6959], ["O", 0.0745, 0.1421, 0.6566], ["Ca", 0.9098, 0.3537, 0.8034], ["O", 0.1173, 0.4012, 0.9084], ["O", 0.3587, 0.4627, 0.6523], ["O", 0.6441, 0.7085, 0.6454], ["O", 0.2122, 0.8065, 0.5914], ["Ca", 0.9258, 0.5213, 0.7328], ["N", 0.1555, 0.0593, 0.9682], ["Ti", 0.8107, 0.9992, 0.9031], ["Ca", 0.1494, 0.8829, 0.7605], ["O", 0.1567, 0.8814, 0.9234], ["Ti", 0.7402, 0.2172, 0.6189], ["O", 0.0058, 0.8339, 0.655], ["Ca", 0.4426, 0.9222, 0.6022], ["O", 0.7863, 0.2951, 0.7247], ["Ti", 0.528, 0.9236, 0.8347], ["Ti", 0.4333, 0.0681, 0.7177], ["N", 0.5064, 0.9984, 0.9585], ["Ca", 0.634, 0.1619, 0.8797], ["Ca", 0.4107, 0.1714, 0.8323], ["Ca", 0.8677, 0.9344, 0.6592], ["O", 0.1189, 0.0682, 0.7718], ["O", 0.0338, 0.5827, 0.8106], ["Ca", 0.0185, 0.1887, 0.9434], ["O", 0.515, 0.0662, 0.7499], ["O", 0.86, 0.9896, 0.8129], ["O", 0.5188, 0.4963, 0.96], ["Ca", 0.7581, 0.7094, 0.7186], ["Ti", 0.5402, 0.5348, 0.6608], ["N", 0.8664, 0.2101, 0.5951], ["Ca", 0.1139, 0.1028, 0.816], ["Ti", 0.467, 0.9943, 0.6597], ["N", 0.7287, 0.3111, 0.9662], ["N", 0.9316, 0.9598, 0.9238], ["O", 0.8923, 0.3655, 0.8686], ["Ti", 0.4801, 0.4005, 0.8879], ["O", 0.3337, 0.2996, 0.8124], ["N", 0.6611, 0.8069, 0.7545], ["Ca", 0.243, 0.5474, 0.7397], ["Ca", 0.6877, 0.3243, 0.6853], ["O", 0.4014, 0.6146, 0.7829], ["O", 0.8139, 0.5554, 0.6997], ["Ca", 0.7081, 0.7215, 0.9363], ["Ca", 0.02, 0.4567, 0.6042], ["Ca", 0.4288, 0.2465, 0.6196], ["O", 0.3479, 0.6975, 0.9266], ["N", 0.4636, 0.2473, 0.7123], ["Ca", 0.1615, 0.346, 0.678], ["O", 0.5885, 0.214, 0.9194], ["N", 0.8234, 0.1744, 0.9135], ["Ca", 0.365, 0.0976, 0.9342], ["O", 0.3612, 0.2963, 0.9138], ["O", 0.8665, 0.6779, 0.5931], ["Ca", 0.966, 0.62, 0.6685], ["O", 0.3975, 0.4912, 0.8716], ["Ti", 0.4391, 0.4068, 0.7176], ["N", 0.6265, 0.8632, 0.9124], ["N", 0.2421, 0.916, 0.7121], ["Ca", 0.6225, 0.312, 0.7518], ["O", 0.6419, 0.5424, 0.9026], ["O", 0.5394, 0.5009, 0.595], ["O", 0.5526, 0.3178, 0.8653], ["Ca", 0.4557, 0.7301, 0.8815], ["Ca", 0.3879, 0.5616, 0.6116], ["Ca", 0.0675, 0.1822, 0.611], ["Ca", 0.7284, 0.487, 0.6157], ["Ca", 0.1817, 0.0257, 0.6754], ["O", 0.2212, 0.715, 0.7689], ["Ca", 0.7235, 0.0695, 0.7227], ["Ti", 0.6906, 0.1651, 0.9457], ["O", 0.2611, 0.5843, 0.8316], ["Ti", 0.1963, 0.5926, 0.7971], ["Ca", 0.0854, 0.8859, 0.6118], ["Ti", 0.5109, 0.8432, 0.9413], ["Ti", 0.9368, 0.3608, 0.9028], ["Ca", 0.3261, 0.4807, 0.9375], ["O", 0.941, 0.962, 0.5941], ["O", 0.8084, 0.4463, 0.778], ["N", 0.1869, 0.4076, 0.5933], ["O", 0.2537, 0.119, 0.5928], ["Ca", 0.7974, 0.7913, 0.8364], ["O", 0.993, 0.8104, 0.8029], ["O", 0.5928, 0.7819, 0.9652], ["N", 0.6066, 0.0357, 0.6359], ["Ca", 0.6837, 0.4388, 0.9389], ["O", 0.569, 0.7829, 0.8404], ["O", 0.1145, 0.4259, 0.7793], ["Ca", 0.7181, 0.7646, 0.6027]]}, "structure_after_r2scan": {"lattice_angstrom": [[9.567, 5.524, 0.0], [-9.567, 5.524, 0.0], [0.0, 0.0, 50.528]], "sites_fractional": [["Ga", 0.9988, 0.4979, 0.5455], ["Ga", 0.1736, 0.827, 0.5566], ["Ga", 0.9882, 0.9949, 0.5579], ["Ga", 0.174, 0.3505, 0.5582], ["Ga", 0.354, 0.6731, 0.557], ["Ga", 0.3153, 0.1611, 0.558], ["Ga", 0.5081, 0.4986, 0.5581], ["Ga", 0.6416, 0.8307, 0.5541], ["Ga", 0.502, 0.0075, 0.5444], ["Ga", 0.6531, 0.3164, 0.56], ["Ga", 0.8419, 0.6699, 0.5569], ["Ga", 0.8373, 0.17, 0.5591], ["N", 0.1739, 0.6629, 0.5426], ["N", 0.3299, 0.002, 0.5428], ["N", 0.1542, 0.1683, 0.5441], ["N", 0.3463, 0.5052, 0.5427], ["N", 0.4906, 0.8379, 0.5372], ["N", 0.493, 0.325, 0.5445], ["N", 0.6721, 0.6711, 0.5442], ["N", 0.8219, 0.9958, 0.544], ["N", 0.6737, 0.1706, 0.542], ["N", 0.8265, 0.4947, 0.544], ["N", 0.0084, 0.836, 0.5439], ["N", 0.0005, 0.3316, 0.5415], ["Ga", 0.1714, 0.6693, 0.5035], ["Ga", 0.3295, 0.0009, 0.5034], ["Ga", 0.1642, 0.1672, 0.5055], ["Ga", 0.3352, 0.5001, 0.5047], ["Ga", 0.4994, 0.8317, 0.5006], ["Ga", 0.4982, 0.3322, 0.5056], ["Ga", 0.6666, 0.6664, 0.5051], ["Ga", 0.832, 0.9997, 0.5052], ["Ga", 0.6722, 0.1715, 0.5034], ["Ga", 0.8286, 0.4994, 0.504], ["Ga", 0.0008, 0.8346, 0.505], ["Ga", 0.0008, 0.3297, 0.5033], ["N", 0.0, 0.5, 0.4912], ["N", 0.1667, 0.8333, 0.4912], ["N", 0.0, 0.0, 0.4912], ["N", 0.1667, 0.3333, 0.4912], ["N", 0.3333, 0.6667, 0.4912], ["N", 0.3333, 0.1667, 0.4912], ["N", 0.5, 0.5, 0.4912], ["N", 0.6667, 0.8333, 0.4912], ["N", 0.5, 0.0, 0.4912], ["N", 0.6667, 0.3333, 0.4912], ["N", 0.8333, 0.6667, 0.4912], ["N", 0.8333, 0.1667, 0.4912], ["Ga", 0.0, 0.5, 0.4525], ["Ga", 0.1667, 0.8333, 0.4525], ["Ga", 0.0, 0.0, 0.4525], ["Ga", 0.1667, 0.3333, 0.4525], ["Ga", 0.3333, 0.6667, 0.4525], ["Ga", 0.3333, 0.1667, 0.4525], ["Ga", 0.5, 0.5, 0.4525], ["Ga", 0.6667, 0.8333, 0.4525], ["Ga", 0.5, 0.0, 0.4525], ["Ga", 0.6667, 0.3333, 0.4525], ["Ga", 0.8333, 0.6667, 0.4525], ["Ga", 0.8333, 0.1667, 0.4525], ["N", 0.1667, 0.6667, 0.4398], ["N", 0.3333, 1.0, 0.4398], ["N", 0.1667, 0.1667, 0.4398], ["N", 0.3333, 0.5, 0.4398], ["N", 0.5, 0.8333, 0.4398], ["N", 0.5, 0.3333, 0.4398], ["N", 0.6667, 0.6667, 0.4398], ["N", 0.8333, 1.0, 0.4398], ["N", 0.6667, 0.1667, 0.4398], ["N", 0.8333, 0.5, 0.4398], ["N", 0.0, 0.8333, 0.4398], ["N", 1.0, 0.3333, 0.4398], ["Ga", 0.1667, 0.6667, 0.4011], ["Ga", 0.3333, 1.0, 0.4011], ["Ga", 0.1667, 0.1667, 0.4011], ["Ga", 0.3333, 0.5, 0.4011], ["Ga", 0.5, 0.8333, 0.4011], ["Ga", 0.5, 0.3333, 0.4011], ["Ga", 0.6667, 0.6667, 0.4011], ["Ga", 0.8333, 1.0, 0.4011], ["Ga", 0.6667, 0.1667, 0.4011], ["Ga", 0.8333, 0.5, 0.4011], ["Ga", 0.0, 0.8333, 0.4011], ["Ga", 1.0, 0.3333, 0.4011], ["N", 0.0, 0.5, 0.3884], ["N", 0.1667, 0.8333, 0.3884], ["N", 0.0, 0.0, 0.3884], ["N", 0.1667, 0.3333, 0.3884], ["N", 0.3333, 0.6667, 0.3884], ["N", 0.3333, 0.1667, 0.3884], ["N", 0.5, 0.5, 0.3884], ["N", 0.6667, 0.8333, 0.3884], ["N", 0.5, 0.0, 0.3884], ["N", 0.6667, 0.3333, 0.3884], ["N", 0.8333, 0.6667, 0.3884], ["N", 0.8333, 0.1667, 0.3884], ["Ga", 0.0, 0.5, 0.3497], ["Ga", 0.1667, 0.8333, 0.3497], ["Ga", 0.0, 0.0, 0.3497], ["Ga", 0.1667, 0.3333, 0.3497], ["Ga", 0.3333, 0.6667, 0.3497], ["Ga", 0.3333, 0.1667, 0.3497], ["Ga", 0.5, 0.5, 0.3497], ["Ga", 0.6667, 0.8333, 0.3497], ["Ga", 0.5, 0.0, 0.3497], ["Ga", 0.6667, 0.3333, 0.3497], ["Ga", 0.8333, 0.6667, 0.3497], ["Ga", 0.8333, 0.1667, 0.3497], ["N", 0.1667, 0.6667, 0.337], ["N", 0.3333, 1.0, 0.337], ["N", 0.1667, 0.1667, 0.337], ["N", 0.3333, 0.5, 0.337], ["N", 0.5, 0.8333, 0.337], ["N", 0.5, 0.3333, 0.337], ["N", 0.6667, 0.6667, 0.337], ["N", 0.8333, 1.0, 0.337], ["N", 0.6667, 0.1667, 0.337], ["N", 0.8333, 0.5, 0.337], ["N", 0.0, 0.8333, 0.337], ["N", 1.0, 0.3333, 0.337], ["H", 0.3333, 1.0, 0.3168], ["H", 0.1667, 0.1667, 0.3168], ["H", 0.3333, 0.5, 0.3168], ["H", 0.5, 0.8333, 0.3168], ["H", 0.6667, 0.6667, 0.3168], ["H", 0.6667, 0.1667, 0.3168], ["H", 0.8333, 0.5, 0.3168], ["H", 0.0, 0.8333, 0.3168], ["H", 1.0, 0.3333, 0.3168], ["Ga", 0.0071, 0.4909, 0.9982], ["Ga", 0.1655, 0.8353, 0.0067], ["Ga", 0.015, 0.0088, 0.0002], ["Ga", 0.1681, 0.3551, 0.0014], ["Ga", 0.3184, 0.6469, 0.9992], ["Ga", 0.3108, 0.1578, 0.999], ["Ga", 0.5096, 0.4983, 0.9966], ["Ga", 0.6577, 0.8244, 0.0002], ["Ga", 0.4999, 0.9976, 0.9971], ["Ga", 0.6756, 0.3283, 0.9999], ["Ga", 0.8468, 0.6753, 0.9969], ["Ga", 0.8282, 0.1573, 0.0009], ["N", 0.1641, 0.6674, 0.013], ["N", 0.3347, 0.0028, 0.0118], ["N", 0.1653, 0.1832, 0.0143], ["N", 0.3476, 0.5018, 0.0136], ["N", 0.4884, 0.8258, 0.0116], ["N", 0.4971, 0.3235, 0.0096], ["N", 0.673, 0.6641, 0.0113], ["N", 0.8337, 0.9896, 0.0117], ["N", 0.6621, 0.1557, 0.0138], ["N", 0.8427, 0.5057, 0.0114], ["N", 0.0028, 0.8394, 0.0145], ["N", 0.9906, 0.3252, 0.0143], ["Ga", 0.1662, 0.6651, 0.0521], ["Ga", 0.3365, 0.0026, 0.0515], ["Ga", 0.1666, 0.1692, 0.0521], ["Ga", 0.3364, 0.5003, 0.0516], ["Ga", 0.498, 0.8328, 0.0505], ["Ga", 0.4995, 0.3325, 0.0497], ["Ga", 0.6675, 0.6656, 0.0502], ["Ga", 0.8334, 0.9983, 0.0508], ["Ga", 0.666, 0.1652, 0.0515], ["Ga", 0.8354, 0.5018, 0.0502], ["Ga", 0.9977, 0.8332, 0.0525], ["Ga", 0.9983, 0.332, 0.0521], ["N", 0.0, 0.5, 0.0641], ["N", 0.1667, 0.8333, 0.0641], ["N", 0.0, 0.0, 0.0641], ["N", 0.1667, 0.3333, 0.0641], ["N", 0.3333, 0.6667, 0.0641], ["N", 0.3333, 0.1667, 0.0641], ["N", 0.5, 0.5, 0.0641], ["N", 0.6667, 0.8333, 0.0641], ["N", 0.5, 0.0, 0.0641], ["N", 0.6667, 0.3333, 0.0641], ["N", 0.8333, 0.6667, 0.0641], ["N", 0.8333, 0.1667, 0.0641], ["Ga", 0.0, 0.5, 0.1028], ["Ga", 0.1667, 0.8333, 0.1028], ["Ga", 0.0, 0.0, 0.1028], ["Ga", 0.1667, 0.3333, 0.1028], ["Ga", 0.3333, 0.6667, 0.1028], ["Ga", 0.3333, 0.1667, 0.1028], ["Ga", 0.5, 0.5, 0.1028], ["Ga", 0.6667, 0.8333, 0.1028], ["Ga", 0.5, 0.0, 0.1028], ["Ga", 0.6667, 0.3333, 0.1028], ["Ga", 0.8333, 0.6667, 0.1028], ["Ga", 0.8333, 0.1667, 0.1028], ["N", 0.1667, 0.6667, 0.1155], ["N", 0.3333, 1.0, 0.1155], ["N", 0.1667, 0.1667, 0.1155], ["N", 0.3333, 0.5, 0.1155], ["N", 0.5, 0.8333, 0.1155], ["N", 0.5, 0.3333, 0.1155], ["N", 0.6667, 0.6667, 0.1155], ["N", 0.8333, 1.0, 0.1155], ["N", 0.6667, 0.1667, 0.1155], ["N", 0.8333, 0.5, 0.1155], ["N", 0.0, 0.8333, 0.1155], ["N", 1.0, 0.3333, 0.1155], ["Ga", 0.1667, 0.6667, 0.1542], ["Ga", 0.3333, 1.0, 0.1542], ["Ga", 0.1667, 0.1667, 0.1542], ["Ga", 0.3333, 0.5, 0.1542], ["Ga", 0.5, 0.8333, 0.1542], ["Ga", 0.5, 0.3333, 0.1542], ["Ga", 0.6667, 0.6667, 0.1542], ["Ga", 0.8333, 1.0, 0.1542], ["Ga", 0.6667, 0.1667, 0.1542], ["Ga", 0.8333, 0.5, 0.1542], ["Ga", 0.0, 0.8333, 0.1542], ["Ga", 1.0, 0.3333, 0.1542], ["N", 0.0, 0.5, 0.1669], ["N", 0.1667, 0.8333, 0.1669], ["N", 0.0, 0.0, 0.1669], ["N", 0.1667, 0.3333, 0.1669], ["N", 0.3333, 0.6667, 0.1669], ["N", 0.3333, 0.1667, 0.1669], ["N", 0.5, 0.5, 0.1669], ["N", 0.6667, 0.8333, 0.1669], ["N", 0.5, 0.0, 0.1669], ["N", 0.6667, 0.3333, 0.1669], ["N", 0.8333, 0.6667, 0.1669], ["N", 0.8333, 0.1667, 0.1669], ["Ga", 0.0, 0.5, 0.2056], ["Ga", 0.1667, 0.8333, 0.2056], ["Ga", 0.0, 0.0, 0.2056], ["Ga", 0.1667, 0.3333, 0.2056], ["Ga", 0.3333, 0.6667, 0.2056], ["Ga", 0.3333, 0.1667, 0.2056], ["Ga", 0.5, 0.5, 0.2056], ["Ga", 0.6667, 0.8333, 0.2056], ["Ga", 0.5, 0.0, 0.2056], ["Ga", 0.6667, 0.3333, 0.2056], ["Ga", 0.8333, 0.6667, 0.2056], ["Ga", 0.8333, 0.1667, 0.2056], ["N", 0.1667, 0.6667, 0.2183], ["N", 0.3333, 1.0, 0.2183], ["N", 0.1667, 0.1667, 0.2183], ["N", 0.3333, 0.5, 0.2183], ["N", 0.5, 0.8333, 0.2183], ["N", 0.5, 0.3333, 0.2183], ["N", 0.6667, 0.6667, 0.2183], ["N", 0.8333, 1.0, 0.2183], ["N", 0.6667, 0.1667, 0.2183], ["N", 0.8333, 0.5, 0.2183], ["N", 0.0, 0.8333, 0.2183], ["N", 1.0, 0.3333, 0.2183], ["H", 0.3333, 1.0, 0.2385], ["H", 0.1667, 0.1667, 0.2385], ["H", 0.3333, 0.5, 0.2385], ["H", 0.5, 0.8333, 0.2385], ["H", 0.6667, 0.6667, 0.2385], ["H", 0.6667, 0.1667, 0.2385], ["H", 0.8333, 0.5, 0.2385], ["H", 0.0, 0.8333, 0.2385], ["H", 1.0, 0.3333, 0.2385], ["Ca", 0.1231, 0.6596, 0.9353], ["Ca", 0.26, 0.3101, 0.7693], ["N", 0.8782, 0.0093, 0.8688], ["O", 0.5847, 0.4092, 0.6521], ["O", 0.7007, 0.1225, 0.8359], ["N", 0.5276, 0.4791, 0.7506], ["O", 0.9124, 0.722, 0.7544], ["O", 0.1162, 0.6034, 0.7038], ["Ti", 0.8621, 0.1037, 0.8398], ["O", 0.0223, 0.2603, 0.8314], ["Ca", 0.8172, 0.5363, 0.876], ["Ca", 0.061, 0.9488, 0.8827], ["O", 0.4675, 0.949, 0.8666], ["Ca", 0.1281, 0.802, 0.8338], ["Ti", 0.8641, 0.6398, 0.7884], ["O", 0.3965, 0.7644, 0.7212], ["Ca", 0.4672, 0.8584, 0.7668], ["N", 0.1685, 0.4932, 0.9729], ["N", 0.6266, 0.2663, 0.5961], ["O", 0.4219, 0.9406, 0.8102], ["O", 0.3513, 0.058, 0.6464], ["Ca", 0.5506, 0.7959, 0.6874], ["O", 0.9137, 0.5106, 0.9159], ["O", 0.2045, 0.0281, 0.8473], ["N", 0.2563, 0.3714, 0.7208], ["O", 0.3555, 0.802, 0.6662], ["N", 0.7038, 0.643, 0.7996], ["Ca", 0.1605, 0.4173, 0.8606], ["O", 0.943, 0.7459, 0.8618], ["O", 0.8299, 0.131, 0.9653], ["N", 0.9021, 0.7269, 0.9607], ["Ca", 0.8856, 0.9145, 0.7742], ["N", 0.8561, 0.3963, 0.6383], ["O", 0.7732, 0.9166, 0.6979], ["Ti", 0.5766, 0.6424, 0.7717], ["Ti", 0.2718, 0.7782, 0.7003], ["N", 0.5101, 0.7638, 0.5852], ["Ca", 0.4408, 0.5429, 0.8247], ["Ti", 0.0358, 0.9042, 0.9457], ["N", 0.5545, 0.0597, 0.693], ["O", 0.5452, 0.5829, 0.6963], ["O", 0.0768, 0.146, 0.6568], ["Ca", 0.9118, 0.3633, 0.8036], ["O", 0.1214, 0.4102, 0.9088], ["O", 0.3578, 0.4655, 0.6527], ["O", 0.6436, 0.7094, 0.6454], ["O", 0.2098, 0.8052, 0.5915], ["Ca", 0.9251, 0.5283, 0.733], ["N", 0.1573, 0.0573, 0.9688], ["Ti", 0.814, 0.0075, 0.9034], ["Ca", 0.1531, 0.8913, 0.7605], ["O", 0.1589, 0.8872, 0.9232], ["Ti", 0.7419, 0.2208, 0.6186], ["O", 0.0099, 0.8384, 0.6551], ["Ca", 0.439, 0.9179, 0.6035], ["O", 0.7868, 0.3029, 0.7248], ["Ti", 0.536, 0.9397, 0.8349], ["Ti", 0.4357, 0.0761, 0.718], ["N", 0.5101, 0.0059, 0.9585], ["Ca", 0.6396, 0.173, 0.8798], ["Ca", 0.4132, 0.1774, 0.8323], ["Ca", 0.8707, 0.9377, 0.6599], ["O", 0.1221, 0.0756, 0.7718], ["O", 0.0345, 0.5911, 0.8106], ["Ca", 0.0209, 0.1989, 0.9434], ["O", 0.5168, 0.0728, 0.7499], ["O", 0.8638, 0.9985, 0.813], ["O", 0.5234, 0.5006, 0.9601], ["Ca", 0.7565, 0.7142, 0.7195], ["Ti", 0.5395, 0.5376, 0.6613], ["N", 0.8691, 0.2138, 0.5951], ["Ca", 0.1164, 0.1089, 0.816], ["Ti", 0.4717, 0.0014, 0.6599], ["N", 0.7408, 0.3225, 0.9663], ["N", 0.9343, 0.9669, 0.9243], ["O", 0.9016, 0.3778, 0.8691], ["Ti", 0.4836, 0.4089, 0.888], ["O", 0.3346, 0.3059, 0.8129], ["N", 0.6619, 0.8114, 0.755], ["Ca", 0.2447, 0.5553, 0.74], ["Ca", 0.6875, 0.3317, 0.6857], ["O", 0.4025, 0.6202, 0.7835], ["O", 0.8154, 0.5636, 0.6996], ["Ca", 0.7108, 0.7285, 0.9362], ["Ca", 0.0233, 0.4631, 0.6048], ["Ca", 0.4285, 0.2485, 0.6198], ["O", 0.3495, 0.7058, 0.9268], ["N", 0.4655, 0.2551, 0.7123], ["Ca", 0.1626, 0.3487, 0.6787], ["O", 0.5942, 0.223, 0.9201], ["N", 0.8265, 0.1827, 0.914], ["Ca", 0.368, 0.1063, 0.9331], ["O", 0.3634, 0.3026, 0.9138], ["O", 0.866, 0.6785, 0.5932], ["Ca", 0.969, 0.6255, 0.6689], ["O", 0.4022, 0.501, 0.8719], ["Ti", 0.4389, 0.413, 0.7183], ["N", 0.6289, 0.872, 0.9126], ["N", 0.2446, 0.923, 0.7124], ["Ca", 0.6224, 0.3173, 0.7529], ["O", 0.6455, 0.5497, 0.9029], ["O", 0.5395, 0.5009, 0.5946], ["O", 0.5562, 0.327, 0.8656], ["Ca", 0.4581, 0.7405, 0.8805], ["Ca", 0.39, 0.5612, 0.6118], ["Ca", 0.0664, 0.1851, 0.6115], ["Ca", 0.7277, 0.489, 0.6162], ["Ca", 0.1859, 0.0318, 0.6757], ["O", 0.2275, 0.7268, 0.7705], ["Ca", 0.7283, 0.0794, 0.7223], ["Ti", 0.6942, 0.1724, 0.9461], ["O", 0.2632, 0.5947, 0.8324], ["Ti", 0.1983, 0.5998, 0.7975], ["Ca", 0.086, 0.8884, 0.612], ["Ti", 0.513, 0.849, 0.9412], ["Ti", 0.9416, 0.3704, 0.9032], ["Ca", 0.3305, 0.4893, 0.9368], ["O", 0.9426, 0.9647, 0.5939], ["O", 0.8111, 0.4536, 0.778], ["N", 0.1875, 0.4099, 0.5932], ["O", 0.2555, 0.1196, 0.5926], ["Ca", 0.801, 0.799, 0.8361], ["O", 0.994, 0.8196, 0.8034], ["O", 0.5917, 0.7841, 0.9651], ["N", 0.6091, 0.0398, 0.6356], ["Ca", 0.6947, 0.4505, 0.939], ["O", 0.573, 0.7958, 0.84], ["O", 0.1153, 0.434, 0.7795], ["Ca", 0.7189, 0.767, 0.603]]}, "definitions": "The barrier for holes is the channel's valence edge less the insulator's, and that for electrons is the insulator's conduction edge less the channel's. By our own rule, the glass's valence edge passes over one filled level for every 20 anions, which in oxides usually puts it 0.2 to 0.7 eV under the highest, and with nitrogen can put it further. Its conduction edge passes over up to as many empty levels that are spread over fewer than ten atoms.", "run_times": ["r²SCAN and HSE06 on the channel's crystal (4 atoms): 11 s on 16 vCPUs (Intel Xeon).", "melt, quench and vibrations of the glass with PET-MAD, 6 runs (113 atoms): 1,078 to 2,360 s each on 4 vCPUs (AMD EPYC, Intel Xeon).", "r²SCAN relaxation of the glass in the DFT code, 6 runs (113 atoms): 235 to 1,041 s each on 16 vCPUs (Intel Xeon).", "levels of the glass in the DFT code, once with HSE06 and twice with dielectric-dependent PBE0, 6 runs (113 atoms): 518 to 811 s each on 16 vCPUs (Intel Xeon).", "melt and quench of the insulator on the channel with PET-MAD, 10 runs (297 atoms): 573 to 1,589 s each on 16 vCPUs (AMD EPYC, Intel Xeon).", "r²SCAN relaxation of the stack in the DFT code, 10 runs (387 atoms): 512 to 1,452 s each on 16 vCPUs (Intel Xeon)."]}